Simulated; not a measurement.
{"material": "amorphous SiO₂/largely crystalline HfO₂ with an oxide layer of 75% Ba and 25% Ti", "family": "dipole layers between amorphous silica and largely crystalline hafnia", "design": {"dopant": "Ba", "codopant": "Ti", "share": 25}, "added_cations_1e14_per_cm2": {"Ba": 5.44, "Ti": 1.81}, "method": "Learned potentials made this structure. NEP89 quenched the two films, and PET-MAD relaxed them, and then, with every mass set to 25 u, melted the middle of the stack at 5000 K, held it at 3200 K for 4.5 ps, cooled it to 1400 K in 9 ps and then to 100 K, and relaxed it. r²SCAN at 500 eV (PAW, Γ point, dipole correction) then relaxed it for up to 12 steps, towards 0.12 eV/Å. Atoms tagged 0 stayed where the potentials put them, and those tagged 2 moved as one body. The undoped stacks' and crystalline oxides' values were calculated beforehand in the DFT code, with the same PAW files. A threshold shift is the vacuum step of a blank, which is the same stack with a layer of HfO₂, less this stack's.", "check_against_measurements": "This method missed its check: for six elements, differences between mean shifts were 0.32 V off, where 0.25 was allowed and predicting no change gives 0.44. That supports a large change's direction, and not its size. The other quantities are unchecked. No measured shift was compared for Ba. Measured with Ti alone, in other stacks: about +0.25 V for 1 nm of its oxide (Maeng et al., Applied Physics Letters 96, 082905, 2010).", "limits": "There is no silicon channel, gate metal or fixed charge, and the layer was put at the interface by hand. The potentials have no explicit long-range electrostatics. PET-MAD's energies favour large dipoles more than r²SCAN's do, so it probably exaggerates differences between layers. The slab's free faces can set its gap. The melt's height is fixed by an assumed volume for each oxide, which the added thickness mostly repeats.", "note": "This is one small glass. Its step scatters from glass to glass by 0.6 to 1.2 V, depending on the layer, so only the mean of many is a prediction. A state's shares are as the DFT code divides it among the atoms, and another division would give other shares.", "zero_of_the_shifts": "The blank only adds HfO₂ to HfO₂, which should shift nothing, yet its vacuum step lies 0.26 ± 0.05 V from that of the stack with no layer, for an unknown cause. So the zero of these shifts is unsure by about that much, and those from the blank were mostly more negative than the measured ones.", "threshold_shift_of_all_cells_V": {"mean": -1.033, "standard_error": 0.081, "cells": 127, "mean_from_the_stack_with_no_layer": -0.768}, "r2SCAN": {"vacuum_step_hafnia_less_silica_eV": -0.885, "slab_gap_eV": 3.475, "highest_filled_state_shares": {"Si": 0.0, "O": 0.93, "Hf": 0.04, "Ba": 0.03, "Ti": 0.0}, "lowest_empty_state_shares": {"Si": 0.0, "O": 0.22, "Hf": 0.06, "Ba": 0.01, "Ti": 0.71}, "threshold_shift_V": -0.623, "largest_force_left_eV_per_angstrom": 0.084, "dopants": {"Ba": {"effective_coordination_number": 5.32, "oxygen_bond_angstrom": 2.715, "share_of_its_oxygens_on_Si": 0.46, "share_of_its_oxygens_on_Hf": 0.54}, "Ti": {"effective_coordination_number": 4.2, "oxygen_bond_angstrom": 1.868, "share_of_its_oxygens_on_Si": 0.0, "share_of_its_oxygens_on_Hf": 0.78}}, "Si_O_Si_bridges": 45, "oxygens_on_one_Si": 6, "O_O_bonds": 0}, "structure_from_the_learned_potentials": {"cell_angstrom": [10.5, 10.5, 30.0], "elements": "Si O O O O O O Si O Si O O Si O Si Si O O O O O O O Si O Si Si Si O Si O O Si O Si O O O Si Si O O O O O O Si Si O O O O O O Si Si O O O O O Si Si O O O O Si O Si O Si O Hf Hf O Hf Hf Hf O O Hf Hf O O Hf Hf O Hf O O O O O O O Hf O Hf Hf O O O Hf O O O O O O Hf O O Hf O O O Hf O O O Hf O O O Hf O Hf O O O O O O O Hf Hf O Hf Hf O O O O Ba O O Ba Ti Ti Ba O Ba O O O O O Ba O Ba O", "tags": "000101010101000101100110101010011100000101101001111000110010110010111110122221212221221211212122211112212211221111111222222112211121212112212111111111111111111111", "positions_angstrom": [[4.192, 7.309, 6.487], [10.113, 2.678, 7.163], [5.676, 0.878, 5.365], [4.237, 4.782, 12.435], [7.445, 2.252, 6.871], [6.116, 4.229, 19.034], [2.158, 2.069, 6.642], [5.121, 8.636, 12.006], [2.629, 6.923, 6.26], [1.486, 1.869, 12.77], [1.363, 6.406, 8.588], [2.231, 5.852, 11.095], [7.486, 5.762, 8.822], [6.693, 7.176, 8.709], [5.198, 10.013, 6.184], [8.131, 0.356, 9.978], [8.448, 8.192, 6.621], [7.706, 5.262, 10.34], [8.958, 6.352, 12.481], [10.499, 6.681, 6.22], [5.989, 3.708, 5.498], [3.546, 3.073, 10.535], [0.649, 7.875, 10.711], [3.377, 1.341, 7.438], [8.926, 0.206, 11.424], [1.363, 6.176, 6.96], [8.482, 0.404, 12.983], [5.959, 2.256, 6.248], [4.706, 10.219, 12.18], [1.162, 3.162, 7.324], [6.44, 9.789, 7.206], [8.861, 3.751, 12.09], [0.966, 6.444, 10.155], [9.102, 1.663, 13.762], [8.837, 1.728, 7.468], [5.156, 6.067, 6.128], [8.263, 9.516, 9.024], [6.666, 4.734, 7.868], [5.213, 7.354, 9.325], [9.503, 3.264, 13.519], [4.788, 8.552, 5.581], [5.417, 2.411, 12.162], [4.712, 6.071, 10.188], [4.737, 2.256, 7.348], [6.588, 0.669, 10.474], [1.644, 3.34, 8.879], [6.424, 5.077, 6.274], [5.847, 0.868, 11.901], [6.89, 0.63, 13.102], [3.011, 2.473, 13.101], [0.625, 3.145, 13.378], [8.926, 6.031, 8.138], [8.643, 1.626, 9.076], [3.774, 10.405, 6.854], [4.01, 3.194, 12.058], [9.04, 5.252, 11.352], [4.245, 7.67, 8.085], [7.83, 5.786, 5.773], [5.362, 8.541, 10.414], [1.404, 4.589, 6.637], [8.964, 4.125, 14.731], [7.33, 8.587, 14.312], [8.938, 6.659, 6.628], [8.978, 0.225, 6.856], [1.098, 0.508, 13.456], [2.813, 1.052, 8.935], [10.358, 5.269, 10.427], [2.29, 2.273, 9.888], [1.379, 1.786, 11.126], [3.744, 6.062, 11.491], [4.0, 7.468, 12.332], [8.029, 9.513, 7.414], [6.146, 9.44, 18.976], [9.546, 1.481, 24.208], [4.298, 9.314, 23.107], [0.799, 7.875, 24.631], [6.047, 1.479, 24.208], [0.837, 3.07, 18.997], [9.546, 6.73, 24.207], [4.347, 9.571, 20.943], [2.548, 8.198, 22.814], [7.796, 9.317, 23.11], [2.547, 6.727, 24.204], [4.281, 4.35, 20.906], [0.794, 5.434, 24.574], [0.797, 4.064, 23.105], [9.5, 5.545, 20.553], [7.792, 5.437, 24.58], [2.544, 0.565, 20.491], [0.513, 6.825, 20.308], [7.798, 2.629, 24.634], [2.457, 9.887, 15.729], [6.047, 2.95, 22.819], [0.829, 9.606, 20.964], [7.798, 7.878, 24.635], [4.296, 7.875, 24.633], [7.795, 4.067, 23.108], [2.607, 9.66, 18.995], [6.126, 7.413, 16.72], [6.079, 0.405, 20.487], [7.75, 9.576, 20.983], [2.547, 2.947, 22.813], [4.295, 2.626, 24.633], [4.269, 8.259, 19.318], [7.792, 0.188, 24.583], [9.535, 0.228, 22.623], [7.82, 1.606, 20.845], [2.561, 7.126, 18.924], [0.799, 2.626, 24.632], [2.542, 0.223, 22.622], [2.547, 5.665, 20.442], [8.005, 7.589, 17.678], [4.27, 6.842, 20.789], [4.335, 3.01, 19.058], [6.364, 9.189, 15.461], [9.457, 9.346, 19.151], [9.457, 1.804, 18.835], [0.797, 9.314, 23.106], [9.546, 8.202, 22.819], [6.042, 0.226, 22.623], [0.794, 0.184, 24.576], [4.297, 4.064, 23.106], [2.544, 5.473, 22.621], [0.744, 1.593, 20.632], [6.223, 1.695, 18.848], [6.047, 6.727, 24.207], [6.041, 5.476, 22.621], [5.979, 5.656, 20.435], [4.351, 1.576, 20.602], [7.885, 6.852, 20.379], [4.297, 0.184, 24.578], [2.615, 4.39, 18.911], [6.048, 8.2, 22.819], [2.501, 1.846, 18.888], [9.534, 5.477, 22.622], [7.781, 2.959, 19.369], [9.545, 0.451, 20.499], [9.546, 2.951, 22.819], [2.547, 1.478, 24.206], [0.922, 8.464, 19.232], [4.296, 5.433, 24.577], [5.764, 6.906, 18.77], [7.777, 4.307, 20.992], [0.792, 4.344, 20.891], [9.785, 5.903, 16.447], [4.357, 2.835, 17.118], [0.674, 8.367, 17.253], [0.677, 8.339, 13.047], [2.388, 8.293, 16.461], [7.767, 8.389, 19.284], [3.099, 4.618, 16.019], [7.815, 7.223, 15.003], [6.824, 5.294, 13.656], [4.266, 8.302, 17.137], [1.996, 7.009, 15.296], [5.486, 5.883, 15.804], [9.389, 4.442, 18.89], [6.419, 8.294, 12.935], [0.387, 0.908, 16.087], [0.824, 3.257, 17.044], [4.75, 0.445, 16.49], [8.661, 9.521, 13.86]]}, "structure_after_r2SCAN": {"cell_angstrom": [10.5, 10.5, 30.0], "elements": "Si O O O O O O Si O Si O O Si O Si Si O O O O O O O Si O Si Si Si O Si O O Si O Si O O O Si Si O O O O O O Si Si O O O O O O Si Si O O O O O Si Si O O O O Si O Si O Si O Hf Hf O Hf Hf Hf O O Hf Hf O O Hf Hf O Hf O O O O O O O Hf O Hf Hf O O O Hf O O O O O O Hf O O Hf O O O Hf O O O Hf O O O Hf O Hf O O O O O O O Hf Hf O Hf Hf O O O O Ba O O Ba Ti Ti Ba O Ba O O O O O Ba O Ba O", "tags": "000101010101000101100110101010011100000101101001111000110010110010111110122221212221221211212122211112212211221111111222222112211121212112212111111111111111111111", "positions_angstrom": [[4.192, 7.309, 6.487], [10.113, 2.678, 7.163], [5.676, 0.878, 5.365], [4.194, 4.776, 12.414], [7.445, 2.252, 6.871], [6.03, 4.163, 18.692], [2.158, 2.069, 6.642], [5.11, 8.654, 11.949], [2.629, 6.923, 6.26], [1.462, 1.878, 12.738], [1.363, 6.406, 8.588], [2.221, 5.889, 11.091], [7.486, 5.762, 8.822], [6.693, 7.176, 8.709], [5.198, 10.013, 6.184], [8.128, 0.356, 9.966], [8.448, 8.192, 6.621], [7.722, 5.252, 10.333], [9.041, 6.255, 12.476], [10.499, 6.681, 6.22], [5.989, 3.708, 5.498], [3.565, 3.056, 10.51], [0.563, 7.855, 10.669], [3.377, 1.341, 7.438], [8.937, 0.193, 11.389], [1.363, 6.176, 6.96], [8.502, 0.362, 12.946], [5.959, 2.256, 6.248], [4.706, 10.233, 12.182], [1.162, 3.162, 7.324], [6.44, 9.789, 7.206], [8.866, 3.666, 12.022], [0.937, 6.429, 10.144], [9.138, 1.598, 13.738], [8.837, 1.728, 7.468], [5.156, 6.067, 6.128], [8.263, 9.516, 9.024], [6.666, 4.734, 7.868], [5.213, 7.354, 9.325], [9.48, 3.204, 13.472], [4.788, 8.552, 5.581], [5.412, 2.41, 12.176], [4.729, 6.072, 10.199], [4.737, 2.256, 7.348], [6.585, 0.678, 10.458], [1.644, 3.34, 8.879], [6.424, 5.077, 6.274], [5.858, 0.872, 11.89], [6.917, 0.63, 13.07], [2.993, 2.478, 13.075], [0.608, 3.16, 13.331], [8.926, 6.031, 8.138], [8.643, 1.626, 9.076], [3.774, 10.405, 6.854], [4.004, 3.187, 12.034], [9.074, 5.18, 11.323], [4.245, 7.67, 8.085], [7.83, 5.786, 5.773], [5.282, 8.59, 10.351], [1.404, 4.589, 6.637], [8.863, 4.04, 14.656], [7.332, 8.516, 14.152], [8.938, 6.659, 6.628], [8.978, 0.225, 6.856], [1.088, 0.51, 13.4], [2.813, 1.052, 8.935], [10.382, 5.202, 10.385], [2.293, 2.273, 9.876], [1.369, 1.804, 11.1], [3.735, 6.075, 11.484], [4.007, 7.48, 12.32], [8.029, 9.513, 7.414], [6.053, 9.363, 18.653], [9.447, 1.428, 23.868], [4.199, 9.262, 22.767], [0.7, 7.823, 24.291], [5.948, 1.426, 23.868], [0.746, 2.998, 18.678], [9.447, 6.678, 23.867], [4.245, 9.518, 20.605], [2.449, 8.145, 22.474], [7.697, 9.264, 22.77], [2.448, 6.674, 23.864], [4.176, 4.285, 20.55], [0.695, 5.382, 24.234], [0.698, 4.011, 22.765], [9.394, 5.468, 20.225], [7.693, 5.384, 24.24], [2.459, 0.496, 20.155], [0.4, 6.743, 19.936], [7.699, 2.577, 24.294], [2.387, 9.614, 15.378], [5.948, 2.897, 22.479], [0.739, 9.548, 20.632], [7.699, 7.826, 24.295], [4.197, 7.823, 24.293], [7.697, 4.014, 22.768], [2.51, 9.592, 18.65], [6.052, 7.302, 16.457], [5.983, 0.346, 20.148], [7.656, 9.523, 20.654], [2.448, 2.894, 22.473], [4.196, 2.574, 24.293], [4.176, 8.187, 19.009], [7.693, 0.135, 24.243], [9.436, 0.175, 22.283], [7.72, 1.552, 20.502], [2.454, 7.074, 18.565], [0.7, 2.573, 24.292], [2.444, 0.17, 22.282], [2.445, 5.592, 20.09], [7.945, 7.491, 17.415], [4.154, 6.772, 20.46], [4.245, 2.943, 18.708], [6.33, 9.12, 15.259], [9.365, 9.288, 18.835], [9.363, 1.709, 18.493], [0.699, 9.261, 22.766], [9.447, 8.149, 22.479], [5.943, 0.174, 22.283], [0.695, 0.132, 24.235], [4.198, 4.012, 22.766], [2.445, 5.42, 22.281], [0.651, 1.53, 20.292], [6.127, 1.619, 18.503], [5.948, 6.675, 23.867], [5.942, 5.423, 22.281], [5.884, 5.572, 20.111], [4.262, 1.519, 20.257], [7.792, 6.783, 20.079], [4.198, 0.132, 24.238], [2.517, 4.328, 18.552], [5.949, 8.148, 22.479], [2.414, 1.766, 18.551], [9.436, 5.424, 22.282], [7.688, 2.886, 19.015], [9.444, 0.395, 20.168], [9.448, 2.899, 22.479], [2.448, 1.425, 23.866], [0.812, 8.405, 18.925], [4.198, 5.381, 24.237], [5.686, 6.833, 18.485], [7.68, 4.235, 20.646], [0.701, 4.284, 20.554], [9.775, 5.866, 16.203], [4.278, 2.745, 16.771], [0.568, 8.34, 16.948], [0.755, 8.335, 13.01], [2.323, 8.098, 16.244], [7.674, 8.325, 18.99], [2.916, 4.392, 15.605], [7.735, 7.122, 14.817], [6.79, 5.154, 13.522], [4.206, 8.203, 16.848], [1.847, 6.791, 15.123], [5.37, 5.795, 15.542], [9.308, 4.357, 18.562], [6.482, 8.294, 12.736], [0.295, 0.654, 15.997], [0.738, 3.119, 16.73], [4.634, 0.333, 16.2], [8.68, 9.459, 13.788]]}, "run_times": ["melt and quench of 2 cells with the learned potential PET-MAD, 64 runs (162 atoms): 2,388 to 5,431 s each on 4 vCPUs (AMD EPYC, Intel Xeon).", "r²SCAN relaxation, 127 runs (162 atoms): 102 to 823 s each on 16 vCPUs (AMD EPYC, Intel Xeon).", "HSE06 single point, 4 runs (162 atoms): 502 to 1,070 s each on 16 vCPUs (AMD EPYC, Intel Xeon)."]}